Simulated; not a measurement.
{"reaction": "[Cu(CH₂N₅)(H₂O)] + CH₂N₅⁻ ⇌ [Cu(CH₂N₅)₂]⁻ + H₂O", "what": "Binding of CH₂N₅⁻, to give Cu(I) with 2 × 5-aminotetrazolate, at a net charge of −1", "ligand": {"name": "5-aminotetrazolate", "as_a_neutral_molecule": "CH₃N₅", "SMILES_without_its_movable_protons,_and_with_its_donors_numbered": "Nc1[n-:1][n:2][n:3][n:4]1"}, "about": "An equilibrium in water at 25 °C and infinite dilution, of the sort that decides what wet etches, cleans and polishes dissolve and keep in solution. A complex here has one central atom, and is given in its lowest form found, with whatever number of bound waters that has. Ions and ligands are crossed to fill series, so many of these species would really precipitate, polymerise or react further, or form too slowly to be seen, and none of that is considered.", "series": ["Binding of CH₂N₅⁻, to give M(I) with 2 × 5-aminotetrazolate, at a net charge of −1", "Binding of L, with a charge of −1, to give Cu(I) with 2 × L, at a net charge of −1", "Binding of CH₂N₅⁻, to give Cu(I) with n × 5-aminotetrazolate, at a net charge of +1 − n"], "method": {"solvent": "There are two models of the water, both inside a continuum. The fuller one gives each solute 12 explicit outer waters, beyond any that are bound to its centre. The other has no outer waters. The continuum has no hydrogen bonds, and hydrates small or highly charged ions too weakly, so without outer waters a reaction that neutralises charge is often too favourable by many powers of ten.", "structures": "The learned potential OrbMol-v2, with a cheap continuum and corrections from DFT, searched the number of bound waters, the donors, the protons' places, the shape and the conformation. The lowest forms were then relaxed in B3LYP-D4 by PySCF, in C-PCM water with SMD's radii, with def2-SVP on H to F, def2-TZVP on heavier atoms (less the main groups' f functions), and diffuse functions on N, chalcogens and halogens. They were ranked by their free energy in ωB97M-V, the main method, less 8 kJ/mol for each bound water, which is our estimate of its gain from outer waters. The lowest was given outer waters, as were any close second and any likely form with one or two more bound waters, which may last only among outer ones. The lowest of those was then taken, by that method and the potential's vibrations, or by DFT's own where those were in doubt. It's used in every method. The model with no outer waters uses the form from which that cluster was begun, which needn't be its own lowest. Except under its clusters, a species is described below as it is with no outer waters.", "outer_waters": "The learned potential searched about 250 arrangements of the outer waters on that form, and B3LYP-D4 relaxed the whole of the likeliest cluster in which the solute keeps its protons and ligands. Its vibrations are from one-sided differences of DFT's forces, less the potential's estimate of their anharmonic error. A solute X has the chemical potential of X(H₂O)₁₂, less that of (H₂O)₁₂ at a twelfth of the liquid's concentration. One minimum so stands for the liquid's many arrangements. Bound waters may come off as it relaxes, which leaves more than 12 outer ones, and those further ones are subtracted at water's own chemical potential. The solute's conformation isn't searched again among the waters, so it may keep an inner hydrogen bond that they would really open. A free ligand, or an ion with only water's ligands, usually has the mean of two or three independent searches. Any CCSD(T) value with outer waters is ωB97M-V's, plus what CCSD(T) changes in the reaction without them, in which each proton is for this counted as H₃O⁺ less H₂O. There is none if a species has another form among the waters.", "free_energies": "All methods share the terms for nuclear motion: a rigid rotor with B3LYP-D4's unscaled harmonic vibrations, from differences of its forces, with Grimme's free-rotor entropy for modes under about 100 cm⁻¹. Small imaginary wavenumbers, which waters' nearly free turns often give, count as real. The terms include the spin's multiplicity and the symmetry number, which for a complex and its clusters is that of its donors on the nearest ideal polyhedron, halved if it's chiral and its ligand isn't. A linear complex has the whole molecule's, if that is larger. Other forms, conformers and orbital degeneracy aren't counted. Solutes are at 1 mol/L, and water is the pure liquid.", "energies": "Final energies are single points by PySCF, in the def2-TZVPD basis with density fitting, in SMD's continuum of water at 25 °C, with SMD18's radii for Br and I and at least 2 Å for each metal. Elements past Kr have def2's scalar-relativistic core potentials, and there is no other relativity, no spin–orbit coupling and no counterpoise correction. The second continuum is C-PCM, with 1.2 times the van der Waals radii (1.32 Å for H, and at least 2.4 Å for metals) and no surface tensions. The values in a vacuum are on the same structures. There most ions with two or more negative charges don't bind their last electrons, which only the basis holds in. CCSD(T) is a composite estimate of its basis limit in a vacuum, with ωB97M-V's solvation energy added: Hartree–Fock in quadruple zeta, MP2's correlation extrapolated from triple and quadruple zeta (both by PySCF), and Psi4's DLPNO-CCSD(T) less its local MP2 in triple zeta, with its normal cut-offs, but for a tight one on pairs and looser ones on triples. The bases are jun-cc-pV(n+d)Z for H, B to F and Al to Cl, cc-pwCVnZ for the d block, and aug-cc-pwCVnZ less its highest diffuse shell for the heavier p block, with core potentials from Cu on. The d block's outer cores and the heavier p block's d shells are correlated, and other cores are frozen. On 14 small reactions of ours, the local approximation was 0.014 eV (0.6% of their mean size) from canonical CCSD(T) on average, and at most 0.04 eV (3%), and bound every complex a little too weakly.", "water": "With outer waters, a water molecule's chemical potential is the step from (H₂O)₁₂ to (H₂O)₁₃, by the means of about 16 searches of each. Without them, it's that of one molecule in the continuum, at 55.34 mol/L.", "properties": "Charges, spins and Wiberg's bond orders are of ωB97M-V's orbitals in SMD, in intrinsic atomic orbitals that are built on the free atoms' Hartree–Fock orbitals. The frontier levels are that calculation's too, where the lowest empty one is often a diffuse state, and the dipole is about the centre of mass.", "tests": "Of 464 species that were searched again with twice the starts, 13 came out over 14 kJ/mol lower with outer waters, which is 2.5 powers of ten in a constant, and 13 as much higher. The largest fall was 25 kJ/mol. Of 925 searches of outer waters on ions that had several, 1 ended over 25 kJ/mol above their middle one, or the lower of two. Such a stray is left out, but wouldn't be noticed in a complex with a ligand, which nearly always has only one. In 189 reactions with no outer waters, ωB97M-V/def2-QZVPPD was 2.9 kJ/mol from the main method on average (4.2% of their free energies' mean size). In 189 reactions with no outer waters, ωB97M-V by Psi4 was 0.9 kJ/mol from the main method on average (1.3% of their free energies' mean size).", "runs": "The runs below include those on rival forms, whose warnings needn't apply to the forms that are used."}, "results": [{"model": "with 12 outer waters", "equation": "[Cu(CH₂N₅)(H₂O)] + CH₂N₅⁻ ⇌ [Cu(CH₂N₅)₂]⁻ + H₂O", "known_error": "Against 553 binding constants that were measured, or follow from measured constants, ωB97M-V's values with 12 outer waters were 2.5 powers of ten off on average (50% of their mean size), with a mean error of +1.8. The other methods' average misses were: PBE0-D3(BJ) 3.3, r²SCAN-D4 2.9, CCSD(T) 2.5 (on 131). Between like-charged cases that differ only in the ion or the ligand, the 2741 changes were off by 67% of their measured mean size, and 92% of the 1754 of a power of ten or more had the right sign. Within one oxidation state, the 2708 changes were off by 67% of their measured mean size, and 92% of the 1736 of a power of ten or more had the right sign. The check of ωB97M-V, whose marks were 2 powers of ten, 50% and 85%, was missed. For the 270 with a ligand that we class, like this one, as binding by one donor, the mean error was +0.3, with a standard deviation of 1.9. For the 16 with this case's charges, the mean error was −0.1, with a standard deviation of 2.0. For the 5 with this ion, the mean error was −1.1, with a standard deviation of 1.3. Too few have this ligand to give an error for those.", "scatter": "Independent searches of one solute's outer waters scatter by about 6 kJ/mol, which here is a standard deviation of about 1.5 in the value.", "log₁₀ K of binding": {"ωB97M-V": 7.0, "PBE0-D3(BJ)": 6.7, "r²SCAN-D4": 7.0, "CCSD(T)": 7.5}, "agreement": "The 4 methods agree in sign, and span 0.8, or 11% of ωB97M-V's value. They share the structures and the model of the water, whose errors aren't in that spread."}, {"model": "with no outer waters", "equation": "[Cu(CH₂N₅)(H₂O)] + CH₂N₅⁻ ⇌ [Cu(CH₂N₅)₂]⁻ + H₂O", "known_error": "Against 553 binding constants that were measured, or follow from measured constants, ωB97M-V's values with no outer waters were 9.3 powers of ten off on average (185% of their mean size), with a mean error of +9.3. The other methods' average misses were: PBE0-D3(BJ) 10.0, r²SCAN-D4 10.1, LC-ωPBE-D3(BJ) 10.4, CCSD(T) 9.1 (on 188). Between like-charged cases that differ only in the ion or the ligand, the 2741 changes were off by 121% of their measured mean size, and 93% of the 1754 of a power of ten or more had the right sign. Within one oxidation state, the 2708 changes were off by 120% of their measured mean size, and 93% of the 1736 of a power of ten or more had the right sign. The check of ωB97M-V, whose marks were 2 powers of ten, 50% and 85%, was missed. For the 270 with a ligand that we class, like this one, as binding by one donor, the mean error was +6.9, with a standard deviation of 5.1. For the 16 with this case's charges, the mean error was +8.7, with a standard deviation of 4.2. For the 5 with this ion, the mean error was +1.9, with a standard deviation of 2.8. Too few have this ligand to give an error for those.", "log₁₀ K of binding": {"ωB97M-V": 7.6, "PBE0-D3(BJ)": 8.8, "r²SCAN-D4": 9.5, "LC-ωPBE-D3(BJ)": 9.1, "CCSD(T)": 8.1}, "agreement": "The 5 methods agree in sign, and span 1.9, or 25% of ωB97M-V's value. They share the structures and the model of the water, whose errors aren't in that spread.", "in_another_continuum": {"ωB97M-V in C-PCM": 8.8}}], "free_energy's_parts_kJ_per_mol": {"ωB97M-V energy in a vacuum": -217.2, "ωB97M-V SMD solvation": 148.4, "B3LYP-D4 nuclear motion, with spin and symmetry": 25.4, "total with no outer waters": -43.4, "ωB97M-V change to the model with outer waters": 3.3, "total with 12 outer waters": -40.1}, "species": [{"species": "[Cu(CH₂N₅)(H₂O)]", "spin": "singlet", "coordination_number": 2, "shape": "linear", "opposite_each_other": ["H₂O and ring N (like atom 1) of CH₂N₅"], "bonds_to_the_centre": [{"donor": "ring N (like atom 1) of CH₂N₅", "B3LYP-D4_lengths_Å": [1.872], "ωB97M-V_bond_orders": [0.32]}, {"donor": "H₂O", "B3LYP-D4_lengths_Å": [1.92], "ωB97M-V_bond_orders": [0.19]}], "ωB97M-V_charges_e": {"Cu": 0.71, "CH₂N₅": -0.81, "H₂O": 0.11}, "most_positive_proton": {"on": "O", "ωB97M-V_charge_e": 0.448, "B3LYP-D4_bond_length_Å": 0.973}, "ωB97M-V_levels_eV": {"highest filled": -8.727, "lowest empty": 0.594}, "ωB97M-V_dipole_D": 17.61, "ωB97M-V_SMD_solvation_energy_kJ_per_mol": -152.6, "CCSD_T1_diagnostic": 0.0171, "B3LYP-D4_zero_point_energy_kJ_per_mol": 203.6, "symmetry_number": 1, "searched": {"relaxations by the learned potential": 660, "constitutions ranked by DFT": 61, "forms that DFT began to relax": 12}, "other_forms": [{"form": "[Cu(CH₂N₅)(H₂O)]", "spin": "singlet", "shape": "linear", "donors": {"ring N (like atom 2) of CH₂N₅": 1, "H₂O": 1}, "free_energy_above_it_with_no_outer_waters_kJ_per_mol": {"ωB97M-V": 4.2, "PBE0-D3(BJ)": 3.7, "r²SCAN-D4": 2.4, "LC-ωPBE-D3(BJ)": 5.1}}], "forms_compared_with_outer_waters": {"about": "Each is from its own search, and as DFT left it. Their free energies are by ωB97M-V and the learned potential's vibrations, and are unsure by about 10 kJ/mol. ", "forms": [{"form": "[Cu(CH₂N₅)(H₂O)]", "spin": "singlet", "shape": "linear", "donors": {"ring N (like atom 1) of CH₂N₅": 1, "H₂O": 1}, "free_energy_kJ_per_mol": 0}, {"form": "[Cu(CH₂N₅)(H₂O)₂]", "spin": "singlet", "shape": "T-shaped", "donors": {"ring N (like atom 1) of CH₂N₅": 1, "H₂O": 2}, "free_energy_kJ_per_mol": 1}, {"form": "[Cu(CH₂N₅)(H₂O)]", "spin": "singlet", "shape": "linear", "donors": {"ring N (like atom 2) of CH₂N₅": 1, "H₂O": 1}, "free_energy_kJ_per_mol": 4}]}, "its_clusters_with_outer_waters": [{"hydrogen_bonds_given_to_the_outer_waters": 2, "hydrogen_bonds_taken_from_them": 6, "ωB97M-V_charge_on_them_e": -0.08, "B3LYP-D4_bonds_to_the_centre_Å": {"ring N (like atom 1) of CH₂N₅": [1.875], "H₂O": [1.897]}, "ωB97M-V_chemical_potential_less_that_with_no_outer_waters_kJ_per_mol": -3.2}]}, {"species": "CH₂N₅⁻", "spin": "singlet", "most_positive_proton": {"on": "N", "ωB97M-V_charge_e": 0.323, "B3LYP-D4_bond_length_Å": 1.018}, "ωB97M-V_most_negative_donor's_charge_e": -0.46, "ωB97M-V_levels_eV": {"highest filled": -8.246, "lowest empty": 1.527}, "ωB97M-V_dipole_D": 6.86, "ωB97M-V_SMD_solvation_energy_kJ_per_mol": -283.6, "CCSD_T1_diagnostic": 0.0136, "B3LYP-D4_zero_point_energy_kJ_per_mol": 131.9, "symmetry_number": 1, "searched": {"relaxations by the learned potential": 176, "constitutions ranked by DFT": 1, "forms that DFT began to relax": 3}, "its_clusters_with_outer_waters": [{"hydrogen_bonds_given_to_the_outer_waters": 1, "hydrogen_bonds_taken_from_them": 5, "ωB97M-V_charge_on_them_e": -0.41, "ωB97M-V_chemical_potential_less_that_with_no_outer_waters_kJ_per_mol": 4.0}, {"hydrogen_bonds_given_to_the_outer_waters": 1, "hydrogen_bonds_taken_from_them": 6, "ωB97M-V_charge_on_them_e": -0.39, "ωB97M-V_chemical_potential_less_that_with_no_outer_waters_kJ_per_mol": 0.6}, {"hydrogen_bonds_given_to_the_outer_waters": 2, "hydrogen_bonds_taken_from_them": 6, "ωB97M-V_charge_on_them_e": -0.38, "ωB97M-V_chemical_potential_less_that_with_no_outer_waters_kJ_per_mol": 3.7}]}, {"species": "[Cu(CH₂N₅)₂]⁻", "spin": "singlet", "coordination_number": 2, "shape": "linear", "bonds_to_the_centre": [{"donor": "ring N (like atom 1) of CH₂N₅", "B3LYP-D4_lengths_Å": [1.882, 1.882], "ωB97M-V_bond_orders": [0.29, 0.29]}], "ωB97M-V_charges_e": {"Cu": 0.65, "CH₂N₅, on average": -0.83}, "most_positive_proton": {"on": "N", "ωB97M-V_charge_e": 0.337, "B3LYP-D4_bond_length_Å": 1.017}, "ωB97M-V_levels_eV": {"highest filled": -8.671, "lowest empty": 1.065}, "ωB97M-V_dipole_D": 8.49, "ωB97M-V_SMD_solvation_energy_kJ_per_mol": -256.9, "CCSD_T1_diagnostic": 0.0164, "B3LYP-D4_zero_point_energy_kJ_per_mol": 277.6, "symmetry_number": 2, "searched": {"relaxations by the learned potential": 616, "constitutions ranked by DFT": 52, "forms that DFT began to relax": 15}, "other_forms": [{"form": "[Cu(CH₂N₅)₂]⁻", "spin": "singlet", "shape": "linear", "donors": {"ring N (like atom 2) of CH₂N₅": 1, "ring N (like atom 1) of CH₂N₅": 1}, "free_energy_above_it_with_no_outer_waters_kJ_per_mol": {"ωB97M-V": 2.4, "PBE0-D3(BJ)": 1.8, "r²SCAN-D4": 0.5, "LC-ωPBE-D3(BJ)": 3.2}}], "B3LYP-D4_harmonic_wavenumbers_cm⁻¹": "13 37 38 119 120 185 198 212 281 294 315 320 352 448 458 532 535 667 668 758 759 773 773 1034 1034 1090 1092 1123 1124 1163 1166 1182 1182 1331 1332 1484 1484 1549 1551 1619 1622 3545 3547 3650 3651", "B3LYP-D4_atoms_Å": "Cu 0.000 0.000 0.000; N 0.045 -2.240 2.552; C -0.454 -0.979 2.752; N -0.543 -0.027 1.801; N -1.153 1.032 2.397; N -1.407 0.718 3.626; N -0.986 -0.537 3.895; H 0.710 -2.338 1.789; H 0.327 -2.729 3.398; N -1.391 -0.726 -3.012; C -0.092 -0.298 -2.940; N 0.546 0.039 -1.801; N 1.778 0.468 -2.181; N 1.858 0.389 -3.469; N 0.707 -0.087 -3.991; H -1.634 -1.218 -3.869; H -1.758 -1.171 -2.175", "forms_compared_with_outer_waters": {"about": "Each is from its own search, and as DFT left it. Their free energies are by ωB97M-V and the learned potential's vibrations, and are unsure by about 10 kJ/mol. ", "forms": [{"form": "[Cu(CH₂N₅)₂]⁻", "spin": "singlet", "shape": "linear", "donors": {"ring N (like atom 1) of CH₂N₅": 2}, "free_energy_kJ_per_mol": 0}, {"form": "[Cu(CH₂N₅)₂]⁻", "spin": "singlet", "shape": "linear", "donors": {"ring N (like atom 2) of CH₂N₅": 1, "ring N (like atom 1) of CH₂N₅": 1}, "free_energy_kJ_per_mol": 2}, {"form": "[Cu(CH₂N₅)₂(H₂O)]⁻", "spin": "singlet", "shape": "T-shaped", "donors": {"ring N (like atom 1) of CH₂N₅": 2, "H₂O": 1}, "free_energy_kJ_per_mol": 7}]}, "its_clusters_with_outer_waters": [{"hydrogen_bonds_given_to_the_outer_waters": 2, "hydrogen_bonds_taken_from_them": 7, "ωB97M-V_charge_on_them_e": -0.43, "B3LYP-D4_bonds_to_the_centre_Å": {"ring N (like atom 1) of CH₂N₅": [1.881, 1.883]}, "ωB97M-V_chemical_potential_less_that_with_no_outer_waters_kJ_per_mol": -6.2}], "the_first_cluster's_B3LYP-D4_atoms_Å": "Cu 0.000 0.000 0.000; N 1.499 -1.834 2.369; C 0.509 -0.974 2.725; N -0.150 -0.168 1.867; N -1.079 0.474 2.604; N -0.992 0.079 3.828; N -0.011 -0.833 3.955; H 2.003 -1.622 1.503; H 2.070 -2.195 3.127; N -1.868 0.740 -2.762; C -0.535 0.437 -2.890; N 0.269 0.115 -1.860; N 1.497 -0.072 -2.390; N 1.432 0.142 -3.662; N 0.178 0.465 -4.021; H -2.357 0.791 -3.654; H -2.367 0.149 -2.074; O -2.512 -2.841 2.921; H -1.809 -2.544 3.519; H -3.180 -2.109 2.924; O -4.403 -0.849 2.886; H -4.165 -0.322 3.688; H -4.205 -0.246 2.149; O -3.505 0.742 4.984; H -3.732 1.562 4.487; H -2.569 0.552 4.739; O 3.024 -1.084 -0.185; H 2.626 -0.733 -1.014; H 3.602 -0.371 0.127; O -2.233 2.912 -0.909; H -2.118 2.266 -1.647; H -2.814 3.601 -1.263; O -4.285 2.828 3.290; H -3.954 2.389 2.468; H -3.784 3.655 3.351; O -3.227 -0.792 -0.696; H -3.257 -0.105 0.002; H -2.663 -1.514 -0.333; O -0.253 0.982 -6.726; H -0.137 0.784 -5.760; H -0.413 0.119 -7.135; O -1.726 -2.921 0.306; H -0.765 -2.807 0.264; H -1.943 -2.905 1.273; O -3.255 1.393 1.165; H -2.930 1.984 0.444; H -2.448 1.152 1.690; O 0.568 -2.103 6.356; H -0.062 -2.836 6.422; H 0.349 -1.661 5.493; O 3.273 0.048 -5.785; H 2.730 0.370 -6.521; H 2.662 0.070 -5.006"}], "run_times": ["a search by a learned potential (OrbMol-v2, with a cheap continuum), with single points by B3LYP-D4 in C-PCM water in PySCF (15 atoms): 145 s on 16 vCPUs (Intel Xeon).", "relaxation of the likeliest forms by B3LYP-D4 in C-PCM water, in PySCF, 4 runs (15 to 23 atoms): 264 to 819 s each on 8 vCPUs (AMD EPYC, Intel Xeon).", "a search by a learned potential (OrbMol-v2, with a cheap continuum), with single points and forces by B3LYP-D4 in C-PCM water in PySCF, 4 runs (18 to 23 atoms): 263 to 711 s each on 16 vCPUs (AMD EPYC, Intel Xeon).", "a search by a learned potential (OrbMol-v2, with a cheap continuum), with single points by B3LYP-D4 in C-PCM water in PySCF, 2 runs (3 to 8 atoms): 18 to 96 s each on 8 vCPUs (AMD EPYC).", "relaxation of the likeliest forms by B3LYP-D4 in C-PCM water, in PySCF, 2 runs (3 to 8 atoms): 17 to 67 s each on 4 vCPUs (AMD EPYC).", "vibrations by B3LYP-D4 in C-PCM water, in PySCF, 2 runs (3 to 8 atoms): 5 to 66 s each on 4 vCPUs (AMD EPYC).", "def2-TZVPD single points in PySCF, in four functionals in SMD water, and in ωB97M-V also in C-PCM and a vacuum, 11 runs (3 to 17 atoms): 11 to 708 s each on 4 vCPUs (AMD EPYC, Intel Xeon).", "vibrations by B3LYP-D4 in C-PCM water, in PySCF, 4 runs (12 to 17 atoms): 89 to 464 s each on 16 vCPUs (AMD EPYC, Intel Xeon).", "a search for forms with more bound waters by a learned potential (OrbMol-v2, with a cheap continuum), with single points by B3LYP-D4 in C-PCM water in PySCF, 2 runs (18 to 23 atoms): 92 to 157 s each on 8 vCPUs (AMD EPYC, Intel Xeon).", "a search of outer waters by a learned potential (OrbMol-v2, with a cheap continuum), 9 runs (44 to 56 atoms): 604 to 1,481 s each on 32 vCPUs (AMD EPYC, Intel Xeon).", "relaxation with outer waters by B3LYP-D4 in C-PCM water, in PySCF, 9 runs (44 to 56 atoms): 413 to 1,920 s each on 16 vCPUs (AMD EPYC, Intel Xeon).", "def2-TZVPD single points in PySCF, in three functionals in SMD water, 6 runs (44 to 51 atoms): 691 to 1,507 s each on 16 vCPUs (AMD EPYC, Intel Xeon).", "vibrations with outer waters by B3LYP-D4 in C-PCM water, in PySCF, 8 runs (44 to 53 atoms): 1,274 to 2,251 s each on 32 vCPUs (AMD EPYC, Intel Xeon).", "def2-TZVPD single points in PySCF, in three functionals in SMD water, 3 runs (53 to 56 atoms): 913 to 1,118 s each on 32 vCPUs (AMD EPYC)."]}